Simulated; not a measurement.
{"formula": "Sc2MnZn6", "space_group": "P-3m1", "property": "electric field gradients and quadrupole couplings", "method": {"name": "r²SCAN", "program": "dft", "known_error": "In our tests on 74 crystals, none a known magnet or with a U, 83 quadrupole couplings lay typically 10% from the measured ones, but small ones can be far off, and in four salts with nearly degenerate d orbitals Fe's Mössbauer splittings were mostly 1.6 to 3 times too large."}, "notes": ["The gradients are for atoms at rest. Vzz is the tensor's principal value of largest size. A coupling is the size of eQVzz/h, for the isotope's tabulated quadrupole moment Q (Stone, IAEA, INDC(NDS)-0833, 2021).", "The gradients are those of the magnetic state, whose order, uneven filling of the orbitals or slight distortion can give a site a gradient or an asymmetry that the structure's symmetry forbids. Where it makes a site's atoms differ, the largest is given. An NQR line leaves out the hyperfine field of that order, which would split it.", "The remaining notes are on the crystal's structure and ground state.", "r²SCAN can give a metal moments that are too large, or that the real one lacks, and can choose the wrong order."], "caution": "Some of these results are doubtful; see the notes after them.", "values": {"sites": {"Sc": {"Vzz_1e21_V_per_m2": 2.03, "asymmetry": 0.0, "Vzz_axis": "along c", "isotope": "45Sc", "quadrupole_coupling_size_MHz": 10.8, "highest_NQR_line_MHz": 2.31}, "Mn": {"Vzz_1e21_V_per_m2": 0.56, "asymmetry": 0.0, "isotope": "55Mn", "quadrupole_coupling_size_MHz": 4.51, "highest_NQR_line_MHz": 1.35}, "Zn": {"Vzz_1e21_V_per_m2": -1.39, "asymmetry": 0.87, "isotope": "67Zn", "quadrupole_coupling_size_MHz": 4.09, "highest_NQR_line_MHz": 1.11}}}, "structure": {"cell": {"a": 5.431, "c": 5.746}, "sites": [["Sc", "2d", "1/3", "2/3", 0.1293], ["Mn", "1a", 0, 0, 0], ["Zn", "6i", 0.1769, 0.8231, 0.6674]], "relaxed_in": "r²SCAN", "starting_structure": "a calculated one from the Alexandria database"}, "ground_state": {"method": "r²SCAN", "program": "dft", "energy_above_hull_meV_per_atom": 67, "magnetic_order": "antiferromagnetic"}, "notes_on_the_results": {"notes": ["At Mn and Zn, a coarser mesh of k-points may change the gradient by up to a quarter, or by 0.04 × 10²¹ V/m² where it is small.", "Where the asymmetry is near 1, Vzz's sign and axis say little."]}, "run_times": {"this_property": ["r²SCAN single point with electric field gradients, 2 runs (18 atoms, spin-polarised): 29 s (882 k-points) and 49 s (405 k-points) on 16 vCPUs."]}}